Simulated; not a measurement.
{"formula": "MgRhSn3", "space_group": "C2/m", "property": "orbital make-up of the electronic states", "method": {"name": "r²SCAN, with Löwdin's projections of the states", "program": "our DFT code", "known_error": "In our tests on 61 crystals, our DFT code and VASP agreed within 0.05 eV on a centre and 1 point on a share nine times in ten, but another choice of orbitals often changes a share by 10 to 60% of itself, and typically moves a centre by 0.1 eV, or by 0.3 for an early metal's d and 0.7 for a metal's p."}, "notes": ["Our DFT code projects the states on free atoms' orbitals, made orthogonal by Löwdin's method, and our own script averages over energy, so counts and shares are approximate.", "A shell's centre is the mean energy of the middle 80% of its filled states, over all its element's atoms, and its marks are the means around their 10% and 90% points. Its count includes its share of the bonds, so a formally empty shell has one too.", "Energies are from the Fermi level, and states are counted down to −12 eV, or −17 for Sn 5s and Sn 5p. A shell may have gaps between its marks, so its centre is a mean and needn't be a level. Weight in a distant band can pull a mark far out, and the centre too.", "Densities of states are of both spins, and are converged to about 5%, except beside narrow peaks and in dips. Those at the Fermi level are averaged over about 0.1 eV, so beside a steep edge they take in its tail.", "The rest of the states lies in shells that aren't named, such as most elements' outer s, or in no orbital, as between the atoms. Most metals' empty p shells aren't projected on, so their neighbours' counts and shares take in part of that weight.", "These states are calculated without spin–orbit coupling, which would split Sn 5p.", "The remaining notes are on the crystal's structure and ground state.", "r²SCAN puts grey tin, the reference for Sn, about 0.1 eV per atom too far below white tin, the metal (against the real difference in Mehl et al., arXiv:2010.07168). So a metal's formation energy can be about 0.1 eV too high for each Sn atom, as our fit to measured intermetallics also finds, with a wide scatter. That changes its energy above the hull only where elemental Sn is a competing phase."], "values": {"filled_shells": {"Rh 4d": {"electrons_per_atom": 8.6, "centre_eV": -2.64, "lower_mark_eV": -4.3, "upper_mark_eV": -1.3}, "Sn 5s": {"electrons_per_atom": 1.5, "centre_eV": -7.12, "lower_mark_eV": -9.8, "upper_mark_eV": -2.3}, "Sn 5p": {"electrons_per_atom": 2.7, "centre_eV": -3.08, "lower_mark_eV": -7.6, "upper_mark_eV": -0.6}}, "states_at_the_fermi_level_per_eV_per_atom": 0.31, "mean_states_per_eV_per_atom_in_ranges_from_the_fermi_level": {"−1.5 to 0 eV": 0.51, "−0.3 to 0 eV": 0.36, "0 to 0.3 eV": 0.31, "0 to 1.5 eV": 0.34}, "shares_at_the_fermi_level_percent": {"Sn 5p": 64, "Rh 4d": 16, "Sn 5s": 9, "the rest": 11}, "states_at_the_fermi_level_per_eV_per_atom_of_its_element": {"Rh 4d": 0.25, "Sn 5s": 0.046, "Sn 5p": 0.33}}, "structure": {"cell": {"a": 9.906, "b": 8.591, "c": 6.643, "beta": 125.7}, "sites": [["Mg", "4i", 0.056, 0, 0.254], ["Rh", "4i", 0.2642, 0, 0.1207], ["Sn", "4i", 0.4101, 0, 0.641], ["Sn", "8j", 0.2004, 0.1993, 0.7453]], "relaxed_in": "r²SCAN", "starting_structure": "a calculated one from the Alexandria database"}, "ground_state": {"method": "r²SCAN", "program": "our DFT code", "energy_above_hull_meV_per_atom": 86, "magnetic_order": "none"}, "notes_on_the_results": {"notes": ["Within 1.5 eV of the Fermi level the density of states, per eV and atom and averaged over about 0.1 eV, is highest (0.63) at the lower end of that range. Within 1.5 eV of the Fermi level it is lowest (0.30) at +0.05 eV."]}, "run_times": {"this_property": ["Our DFT code, r²SCAN single point with density of states (10 atoms, 252 k-points, 1,452-point k-mesh for the density of states): 41 s on 16 vCPUs (AMD EPYC)."]}}